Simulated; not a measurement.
{"formula": "Ag2PdCr2O6", "space_group": "C2/m", "property": "relaxed structure and formation energy", "method": {"name": "r²SCAN+U (U = 1 eV on Cr)", "program": "dft", "known_error": "On oxides and halides with a U in our tests, it missed measured formation enthalpies by 0.03 eV per atom and volumes by 1% on average. Its competing phases and elements may have used any of our builds. Put on one zero, their energies agreed within 0.13 meV per atom in nine of ten, but about one magnetic run in fifty ended in another state."}, "notes": ["A learned potential took the relaxation's first steps, and DFT finished it. No distortion of lower symmetry was looked for, except any that an order of spins or orbitals brings, so the crystal may be unstable against one.", "The hull is built from a list of measured and predicted phases of these elements, in the same method. Most of those were relaxed by a learned potential and then loosely by DFT, which in a few left the potential's cell as it was.", "The energies of the metals with a U, and of O₂, F₂ and Cl₂, each have a shift that is fitted to measured formation enthalpies.", "A label such as O1 counts that element's sites, in the structure's order.", "The formation energy is relative to fcc Ag, fcc Pd (ferromagnetic in r²SCAN, unlike the real metal; the moments lower that metal by about 10 meV per Pd atom), Cr's fitted energy and O₂'s fitted energy.", "Our list of phases has no other structure of this formula, so none was compared.", "In our tests on oxides, the gap in r²SCAN with a U missed measured ones by 0.5 eV on average, and was about as often too wide as too narrow.", "r²SCAN+U can choose the wrong magnetic order, or give one to a crystal that really has none."], "values": {"formation_energy_eV_per_atom": -1.323, "energy_above_hull_meV_per_atom": 43, "band_gap_eV": 1.13, "gap_is_direct": false, "least_direct_gap_eV": 1.49, "density_g_per_cm3": 6.04, "volume_Å3_per_atom": 13.06, "magnetic_order": "antiferromagnetic", "kind_of_order_is_decided_in_this_method": true, "net_moment_μB_per_formula_unit": 0.0, "dimensions_of_bonding": 3, "is_polar": false, "nearest_neighbours_Å": {"Cr–O": 1.96, "Pd–O": 2.01, "Ag–O": 2.09}, "neighbours": {"Ag": "2 O at 2.09 Å (179° apart) and 3 Ag (1 at 2.96 and 2 at 3.00 Å)", "Pd": "6 O at 2.01 Å [PdO₆ octahedron, angles 83 to 97°]", "Cr": "6 O (2 at 1.96, 2 at 2.00 and 2 at 2.02 Å) [CrO₆ octahedron, angles 82 to 98°]", "O1": "2 Cr at 1.96 Å and 1 Pd at 2.01 Å", "O2": "2 Cr at 2.00 and 2.02 Å, 1 Pd at 2.01 Å and 1 Ag at 2.09 Å"}, "shortest_distances_of_other_pairs_Å": {"Cr–Cr": 2.89, "Pd–Cr": 2.97, "Ag–Pd": 3.52, "Ag–Cr": 3.55}, "lowest_mixture_of_other_formulas": [{"formula": "AgCrO2", "space_group": "R-3m", "share_of_atoms": 0.606, "formation_energy_eV_per_atom": -1.653, "structure_is_from": "the Materials Project"}, {"formula": "AgPd3O6", "space_group": "Cmmm", "share_of_atoms": 0.303, "formation_energy_eV_per_atom": -0.578, "structure_is_from": "OQMD"}, {"formula": "CrO2", "space_group": "P4_2/mnm", "share_of_atoms": 0.091, "formation_energy_eV_per_atom": -2.077, "structure_is_from": "the Materials Project"}], "energy_above_that_mixture_meV_per_atom": 43}, "structure": {"cell": {"a": 5.185, "b": 8.944, "c": 6.387, "beta": 104.16}, "sites": [["Ag", "4g", 0, 0.1656, 0], ["Pd", "2c", 0, 0, 0.5], ["Cr", "4h", 0, 0.3384, 0.5], ["O", "4i", 0.3851, 0, 0.6625], ["O", "8j", 0.1191, 0.1685, 0.3366]], "relaxed_in": "r²SCAN+U (U = 1 eV on Cr)", "before_relaxation": {"source": "a calculated one from the Alexandria database", "space_group": "C2/m", "cell": {"a": 5.295, "b": 9.147, "c": 6.471, "beta": 104.3}, "sites": [["Ag", "4g", 0, 0.1653, 0], ["Pd", "2c", 0, 0, 0.5], ["Cr", "4h", 0, 0.338, 0.5], ["O", "4i", 0.3844, 0, 0.6609], ["O", "8j", 0.1181, 0.1683, 0.3368]]}}, "notes_on_the_results": {"notes": ["Through its 6 O, Pd shares edges with 6 Cr. Through its 6 O, Cr shares edges with 3 Pd and 3 Cr. That count leaves out Ag.", "Occupations of the d shells' natural orbitals, out of 1 for each spin, with U = 1 eV on Cr: Cr, majority 0.98, 0.97 × 2, 0.32, 0.30 and minority 0.25, 0.24, 0.09 × 2, 0.08.", "The band gap is indirect, from the zone-boundary point k = (0, 0, 0.5) to a point near k = (0.29, 1, −0.43). The least direct gap lies at a point near k = (0.3, 1, −0.42). Here k is in the reciprocal axes of the conventional cell."]}, "run_times": {"relaxation_and_ground_state": ["The learned potential PET-OMat, first guess at the structure, which DFT may not use (11 atoms): 10 s on 4 vCPUs (AMD EPYC).", "r²SCAN+U single point, 6 runs (11 atoms): from 14 s (144 k-points, light settings) to 21 s (144 k-points, spin-polarised, light settings) on 4 vCPUs (AMD EPYC), summing to 1.7 min.", "r²SCAN+U single point, 13 runs (spin-polarised): from 11 s (22 atoms, 72 k-points, light settings) to 20 s (11 atoms, 336 k-points) on 16 vCPUs (AMD EPYC), summing to 3.2 min.", "r²SCAN+U relaxation, 2 runs (11 atoms, spin-polarised): 9 s (63 k-points, 5 steps) and 19 s (144 k-points, 7 steps) on 16 vCPUs (AMD EPYC).", "r²SCAN+U single point with band energies, 3 runs (11 atoms, 252 k-points, spin-polarised): from 17 s (bands at 35 k-points) to 22 s (bands at 137 k-points) on 16 vCPUs (AMD EPYC), summing to 56 s.", "Together these used 82 vCPU-minutes."]}}